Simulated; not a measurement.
{"series": "A molecule breaks one of a surface atom's bonds (the etchant: F₂; the proton's relay: none; the surface: Si(100)-(2×1), with one F on each dimer atom; the site: 1; the bond: to *Si (a back bond); the atom's end groups: F₃; the atom's bonds to the solid: 1; the earlier steps: 2 × F₂)", "what_changes": "the reacting element", "about": "These values are gathered from the members' own records, and the series may have further members that aren't given here. A pair of members is compared in the methods that have both. The methods disagree on it if two put it in opposite orders, each by more than any stated margin, and it's otherwise too close to tell if one is within that margin. Signs are counted likewise. A percentage is null where the mean size is within the margin. Agreement between methods doesn't show that they're right.", "quantities": [{"quantity": "the reaction energy, in eV", "methods_and_checks": ["Plane-wave PAW DFT on slabs in VASP 6.6.1, with no zero-point terms. A learned potential proposed the structures, r²SCAN+rVV10 converged them, and any other method is a single point on those. Where 17 saddles from the same search were set against experiments, mostly for small molecules on silicon and metals, r²SCAN+rVV10's energy from the gas was off by 0.38 eV on average (70% of their mean size), and too low in 16. Against seven measured activation energies of eliminations from silanes, halodisilanes and germanes in the gas, r²SCAN+rVV10 with zero-point terms was off by 0.18 eV on average (8%), and missed our mark on the changes between like reactions (0.28 eV off, or about 100% of their mean size). On those molecules ωB97M-V (7%) and CCSD(T) (5%) met our marks. The highest step of one atom's removal didn't predict the measured activation energies of eight whole etches of Si and SiO₂, and missed our mark. Three of those, all by halogens or their atoms, had a stage for which no path to a stable product was found, and the other five were off by 0.8 eV on average (about 80%). These checks, and any counts of repeated searches, are from calculations in our DFT code, another code. The quickest 26 of 28 steps that were searched afresh in both codes had the same sort of outcome, though in one a search found only a part of the path. Their r²SCAN+rVV10 barriers and other energies differed by a mean 0.018 eV (under 2%), and by at most 0.05 eV but for two reaction energies (0.13 and 0.28 eV), whose searches probably found different products. The other 2 weren't compared. RPBE has no dispersion term, so can put a state that dispersion binds, as it does a large adsorbed molecule, far too high. The methods' agreement is therefore also counted without it."], "members": [{"member": "C", "note": "Its own record lists a doubt. A search for the etchant's first reaction there has a record of its own. Earlier steps left its group in a pit, and the value includes the relief of any strain there.", "r²SCAN+rVV10": -6.61, "HSE06-D3(BJ)": -6.77, "rev-vdW-DF2": -6.29, "RPBE": -6.73}, {"member": "Sn", "note": "Its own record lists a doubt. A search for the etchant's first reaction there has a record of its own. Earlier steps left its group in a pit, and the value includes the relief of any strain there.", "r²SCAN+rVV10": -5.51, "HSE06-D3(BJ)": -5.44, "rev-vdW-DF2": -5.29, "RPBE": -6.12}], "agreement": {"margin": 0.03, "all methods but RPBE": {"on_each_member's_sign": {"agree": 2, "disagree": 0}, "on_each_pair's_order": {"agree": 1, "disagree": 0}}, "all methods": {"on_each_member's_sign": {"agree": 2, "disagree": 0}, "on_each_pair's_order": {"agree": 1, "disagree": 0}}, "HSE06-D3(BJ) against r²SCAN+rVV10": {"on_each_member's_sign": {"agree": 2, "disagree": 0}, "on_each_pair's_order": {"agree": 1, "disagree": 0}, "mean_difference": -0.045, "mean_absolute_difference_as_percent_of_the_mean_size": 1.9, "mean_absolute_difference_in_changes_between_members_as_percent_of_their_mean_size": 20.9}, "rev-vdW-DF2 against r²SCAN+rVV10": {"on_each_member's_sign": {"agree": 2, "disagree": 0}, "on_each_pair's_order": {"agree": 1, "disagree": 0}, "mean_difference": 0.27, "mean_absolute_difference_as_percent_of_the_mean_size": 4.5, "mean_absolute_difference_in_changes_between_members_as_percent_of_their_mean_size": 9.1}, "RPBE against r²SCAN+rVV10": {"on_each_member's_sign": {"agree": 2, "disagree": 0}, "on_each_pair's_order": {"agree": 1, "disagree": 0}, "mean_difference": -0.365, "mean_absolute_difference_as_percent_of_the_mean_size": 6.0, "mean_absolute_difference_in_changes_between_members_as_percent_of_their_mean_size": 44.5}}}]}